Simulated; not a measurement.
{"material": "Cm ScAl₃N₄(010) on Fm-3m Pt(111)", "what": "A dielectric film's permittivity, and the inverse capacitance of its ideal interface, calculated in r²SCAN+rVV10", "check_against_measurements": "The interface capacitance from this method failed its check against measurements, so it is only an ideal, abrupt interface's and shouldn't be taken for a real device's. On six measured capacitors it did worse than guessing, being about 60 m²/F too low for two of amorphous Al₂O₃, for which sapphire stood in, and from 7 too low to 9 too high for the others. The permittivities were far better than guessing, but also missed the bars that were set beforehand: the static one through a few crystals with soft modes, and the electronic one narrowly.", "cell": {"method": "Both lattices are from r²SCAN+rVV10 in VASP, and the electrode is strained to fit the film. This is the pair's smallest fit, whose faces needn't be those that would grow. The learned potential PET-MAD, with D3's dispersion, relaxed 32 placings and chose the endings and how the two lie. r²SCAN+rVV10 in our DFT code then relaxed the stack to 0.01 eV/Å, within any symmetry that it nearly had, and with the electrode's last 3 Å held where that potential left it. The DFT runs have no spin. It wasn't searched for unstable modes, and nothing tests whether the two would react.", "film": {"bulk_lattice_lengths_A": [11.554, 3.202, 5.592], "atoms": 112, "thickness_between_outer_atoms_A": 21.1, "plane_at_the_interface_before_relaxing": "1 Sc and 3 Al and 4 N"}, "electrode": {"bulk_lattice_lengths_A": [3.935, 3.935, 3.935], "atoms": 40, "thickness_between_outer_atoms_A": 8.9, "plane_at_the_interface_before_relaxing": "8 Pt", "strain_in_the_plane": "+4.9% and +0.5%"}, "shortest_distance_across": "2.02 Å, from the electrode's Pt to the film's N"}, "warnings": ["The film is one ordered cell that stands in for an alloy, and its face is named on that cell's axes."], "definitions": "The permittivity is along the film's normal. For a film of thickness t, 1/C per area is t/(ε ε₀) plus this one interface's inverse capacitance, and a capacitor's other interface adds its own. t counts from where the film would begin if all its atoms had the density of its middle, and each Å by which that plane is moved into the film adds 11.29/ε m²/F. A negative value only means that the film acts thinner than t. The added oxide thickness is the same quantity in Å of SiO₂. The electrode's imperfect screening is included. A small part of that, the Fermi level's rise within its bands, was worked out from its levels outside the program. Here t counts from 1.13 Å above the electrode's highest atom. Our DFT code's own output counts t from the input's dielectric_boundary, midway between the two sides, and lacks that small part, so it prints another value.", "with_relaxed_ions": {"method": "r²SCAN+rVV10, on 5×3 k-points with 0.15 eV of Gaussian smearing. A charged sheet over the film draws in 3×10¹² electrons per cm², and the values come from a straight line through the potential's change in the film. The ions relax in its field, at 0 K, with the film free along its normal and in shear but clamped in its plane. Constant forces cancel those that the first relaxation left.", "program": "Our DFT code (PAW, 500 eV)", "known_error": "The permittivity was a median of 4% from measurements at room temperature, on 39 crystals, but four of the five measured above 30 came out 18 to 110% too high. The inverse capacitance failed its check, and in trials on about 40 stacks a thicker film, a tighter relaxation or an electrode's finer k-mesh moved it by up to 0.8 m²/F, but for one that then fell into another structure.", "errors_from_the_lines_bend_and_any_leak_alone": {"permittivity": 0.03, "inverse_capacitance_m2_per_F": 0.04}, "static_permittivity": 9.18, "inverse_interface_capacitance_m2_per_F": -0.2, "added_oxide_thickness_A": -0.1}, "with_frozen_ions": {"method": "r²SCAN+rVV10, on 5×3 k-points with 0.15 eV of Gaussian smearing. A charged sheet over the film draws in 3×10¹² electrons per cm², and the values come from a straight line through the potential's change in the film. The ions are frozen.", "program": "Our DFT code (PAW, 500 eV)", "known_error": "The permittivity was 5% too high on average, against 36 measured crystals. This inverse capacitance wasn't compared with measurements. A k-mesh twice as fine moved it by up to 0.3 m²/F on ten electrodes. VASP repeated it within 0.5 on five of the six stacks that had a value in both codes.", "errors_from_the_lines_bend_and_any_leak_alone": {"permittivity": 0.02, "inverse_capacitance_m2_per_F": 0.09}, "electronic_permittivity": 4.81, "inverse_interface_capacitance_m2_per_F": -1.1, "added_oxide_thickness_A": -0.4}, "bulk_crystal": {"method": "The dielectric response of the film's bulk crystal in r²SCAN+rVV10, along the film's normal, at 0 K and in a fixed cell", "program": "our DFT code", "known_error": "Against measurements, the electronic value was 5% too high on average (41 crystals). The static one was a median of 5% off (43), but up to 60% too high where a mode is soft, and over three times too high in rutile.", "pressure_at_this_lattice_GPa": -0.2, "static_permittivity": 9.08, "electronic_permittivity": 4.82}, "structure": {"about": "As relaxed above. The first 112 atoms are the film's.", "cell_in_the_plane_A": [[5.592, 0.0], [0.0, 10.111]], "symbols": "Sc Al Al Al N N N N Sc Al Al Al N N N N Sc Al Al Al N N N N Sc Al Al Al N N N N Sc Al Al Al N N N N Sc Al Al Al N N N N Sc Al Al Al N N N N Sc Al Al Al N N N N Sc Al Al Al N N N N Sc Al Al Al N N N N Sc Al Al Al N N N N Sc Al Al Al N N N N Sc Al Al Al N N N N Sc Al Al Al N N N N Pt Pt Pt Pt Pt Pt Pt Pt Pt Pt Pt Pt Pt Pt Pt Pt Pt Pt Pt Pt Pt Pt Pt Pt Pt Pt Pt Pt Pt Pt Pt Pt Pt Pt Pt Pt Pt Pt Pt Pt", "positions_A": "2.68 4.88 37.88; 4.46 2.59 37.26; 2.99 0.00 37.43; 4.40 7.53 37.36; 4.60 4.36 37.55; 2.85 1.80 37.49; 4.53 9.27 37.81; 2.77 6.80 37.47; 0.02 9.94 36.21; 1.86 7.49 36.03; 5.57 4.98 36.09; 1.82 2.43 36.04; 1.99 9.40 36.04; -0.01 6.94 36.02; 1.70 4.29 36.19; -0.01 1.90 35.98; 2.78 4.93 34.57; 4.69 2.50 34.38; 2.83 -0.07 34.45; 4.63 7.49 34.41; 4.78 4.40 34.43; 2.82 1.90 34.43; 4.57 9.37 34.54; 2.78 7.00 34.41; 0.01 9.99 32.90; 1.90 7.56 32.83; 0.04 5.01 32.86; 1.86 2.45 32.84; 2.00 9.47 32.85; 0.03 6.97 32.84; 1.78 4.33 32.91; 0.01 1.96 32.82; 2.81 4.95 31.29; 4.71 2.53 31.23; 2.84 -0.04 31.26; 4.66 7.51 31.24; 4.81 4.43 31.25; 2.84 1.92 31.25; 4.57 9.38 31.28; 2.81 7.03 31.24; 0.02 10.01 29.67; 1.92 7.58 29.65; 0.05 5.02 29.66; 1.87 2.46 29.65; 2.01 9.49 29.65; 0.05 6.98 29.65; 1.78 4.33 29.67; 0.02 1.98 29.64; 2.81 4.96 28.06; 4.72 2.53 28.05; 2.85 -0.03 28.06; 4.67 7.51 28.05; 4.81 4.44 28.05; 2.85 1.93 28.05; 4.57 9.39 28.06; 2.81 7.04 28.05; 0.02 10.02 26.46; 1.92 7.59 26.46; 0.05 5.02 26.46; 1.88 2.46 26.45; 2.01 9.49 26.46; 0.05 6.98 26.46; 1.78 4.33 26.45; 0.02 1.98 26.45; 2.81 4.96 24.84; 4.72 2.53 24.86; 2.85 -0.03 24.86; 4.67 7.51 24.86; 4.81 4.44 24.86; 2.85 1.93 24.85; 4.57 9.39 24.85; 2.81 7.04 24.86; 0.01 10.01 23.24; 1.92 7.59 23.27; 0.05 5.02 23.26; 1.87 2.46 23.26; 2.01 9.49 23.26; 0.05 6.98 23.26; 1.78 4.33 23.23; 0.01 1.98 23.26; 2.81 4.95 21.61; 4.71 2.52 21.67; 2.83 -0.04 21.66; 4.66 7.51 21.67; 4.80 4.43 21.66; 2.84 1.93 21.66; 4.56 9.39 21.64; 2.81 7.02 21.68; 5.58 10.00 20.01; 1.90 7.57 20.10; 0.04 5.01 20.07; 1.85 2.46 20.07; 1.97 9.47 20.08; 0.04 6.97 20.08; 1.77 4.33 19.98; 5.59 1.97 20.08; 2.78 4.94 18.32; 4.67 2.50 18.49; 2.78 -0.05 18.47; 4.63 7.50 18.50; 4.75 4.38 18.51; 2.83 1.89 18.50; 4.48 9.35 18.43; 2.82 6.99 18.53; 5.40 9.94 16.75; 1.88 7.56 17.01; 5.56 5.00 16.95; 1.83 2.37 16.96; 1.80 9.42 17.00; 0.13 6.87 17.06; 1.65 4.23 16.80; 0.06 1.84 17.03; 0.18 5.37 6.00; 2.97 7.03 8.21; 1.57 6.17 10.39; 0.20 5.28 12.59; 0.06 6.98 14.92; 4.37 2.84 6.00; 1.57 4.50 8.21; 0.17 3.63 10.37; 4.36 2.74 12.56; 4.39 4.44 14.82; 2.97 5.37 6.00; 0.17 7.03 8.21; 4.38 6.10 10.35; 2.97 5.23 12.53; 2.91 6.90 14.83; 1.58 2.84 6.00; 4.37 4.50 8.21; 2.96 3.59 10.36; 1.53 2.79 12.57; 1.67 4.43 14.78; 0.18 0.31 6.00; 2.97 1.97 8.21; 1.56 1.12 10.37; 0.21 0.29 12.58; 0.02 1.96 14.88; 4.37 7.89 6.00; 1.57 9.56 8.21; 0.18 8.70 10.40; 4.39 7.64 12.50; 4.34 9.35 14.50; 2.97 0.31 6.00; 0.17 1.97 8.21; 4.37 1.08 10.37; 2.93 0.25 12.49; 2.91 1.88 14.77; 1.58 7.89 6.00; 4.37 9.56 8.21; 2.98 8.65 10.39; 1.56 7.83 12.60; 1.72 9.50 14.84"}, "run_times": ["structure search with the learned potential PET-MAD and D3 (152 atoms): 246 s on 16 vCPUs (Intel Xeon).", "r²SCAN+rVV10 relaxation of the stack in our DFT code (152 atoms): 389 s on 32 vCPUs (AMD EPYC).", "r²SCAN+rVV10 gating of the stack with frozen ions in our DFT code (152 atoms): 581 s on 32 vCPUs (AMD EPYC).", "r²SCAN+rVV10 gating of the stack with relaxed ions in our DFT code (152 atoms): 1,585 s on 60 vCPUs (Intel Xeon).", "r²SCAN+rVV10 dielectric response of the bulk crystal in our DFT code (8 atoms): 58 s on 16 vCPUs (AMD EPYC)."]}